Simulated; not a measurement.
{"formula": "YPt2Ge", "space_group": "Pnma", "property": "orbital make-up of the electronic states", "method": {"name": "r²SCAN, with Löwdin's projections of the states", "program": "our DFT code", "known_error": "In our tests on 61 crystals, our DFT code and VASP agreed within 0.05 eV on a centre and 1 point on a share nine times in ten, but another choice of orbitals often changes a share by 10 to 60% of itself, and typically moves a centre by 0.1 eV, or by 0.3 for an early metal's d and 0.7 for a metal's p."}, "notes": ["Our DFT code projects the states on free atoms' orbitals, made orthogonal by Löwdin's method, and our own script averages over energy, so counts and shares are approximate.", "A shell's centre is the mean energy of the middle 80% of its filled states, over all its element's atoms, and its marks are the means around their 10% and 90% points. Its count includes its share of the bonds, so a formally empty shell has one too.", "Energies are from the Fermi level, and states are counted down to −12 eV, or −17 for Y 4d, Ge 4s and Ge 4p. A shell may have gaps between its marks, so its centre is a mean and needn't be a level. Weight in a distant band can pull a mark far out, and the centre too.", "Densities of states are of both spins, and are converged to about 5%, except beside narrow peaks and in dips. Those at the Fermi level are averaged over about 0.1 eV, so beside a steep edge they take in its tail.", "The rest of the states lies in shells that aren't named, such as most elements' outer s, or in no orbital, as between the atoms. Most metals' empty p shells aren't projected on, so their neighbours' counts and shares take in part of that weight.", "The d shell of Y is wide enough to take in part of the neighbours' states, so its weight in the filled states and at the Fermi level can be too high.", "These states are calculated without spin–orbit coupling, which would split Pt 5d."], "values": {"filled_shells": {"Y 4d": {"electrons_per_atom": 2.0, "centre_eV": -3.19, "lower_mark_eV": -7.4, "upper_mark_eV": -0.6}, "Pt 5d": {"electrons_per_atom": 9.0, "centre_eV": -3.7, "lower_mark_eV": -5.6, "upper_mark_eV": -1.9}, "Ge 4s": {"electrons_per_atom": 1.4, "centre_eV": -9.9, "lower_mark_eV": -11.2, "upper_mark_eV": -3.5}, "Ge 4p": {"electrons_per_atom": 3.0, "centre_eV": -4.35, "lower_mark_eV": -6.9, "upper_mark_eV": -1.0}}, "states_at_the_fermi_level_per_eV_per_atom": 0.32, "mean_states_per_eV_per_atom_in_ranges_from_the_fermi_level": {"−1.5 to 0 eV": 0.41, "−0.3 to 0 eV": 0.27, "0 to 0.3 eV": 0.41, "0 to 1.5 eV": 0.38}, "shares_at_the_fermi_level_percent": {"Y 4d": 31, "Pt 5d": 24, "Ge 4p": 21, "Ge 4s": 2, "the rest": 22}, "states_at_the_fermi_level_per_eV_per_atom_of_its_element": {"Y 4d": 0.4, "Pt 5d": 0.16, "Ge 4s": 0.029, "Ge 4p": 0.27}}, "structure": {"cell": {"a": 7.362, "b": 7.045, "c": 5.622}, "sites": [["Y", "4c", 0.0262, 0.25, 0.1429], ["Pt", "8d", 0.187, 0.0511, 0.5819], ["Ge", "4c", 0.3806, 0.25, 0.8596]], "relaxed_in": "r²SCAN", "starting_structure": "a calculated one, made by putting other elements into a structure from the Materials Project or the Crystallography Open Database and relaxing it with the learned potential PET-OMat"}, "ground_state": {"method": "r²SCAN", "program": "our DFT code", "energy_above_hull_meV_per_atom": 0, "magnetic_order": "none"}, "notes_on_the_results": {"notes": ["Within 1.5 eV of the Fermi level the density of states, per eV and atom and averaged over about 0.1 eV, is highest (0.57) at the upper end of that range. Within 1.5 eV of the Fermi level it is lowest (0.27) at −0.10 eV."]}, "run_times": {"this_property": ["Our DFT code, r²SCAN single point with density of states (16 atoms, 175 k-points, 1,080-point k-mesh for the density of states): 86 s on 16 vCPUs (Intel Xeon)."]}}